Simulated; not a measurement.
{"formula": "PdAu3In", "space_group": "Cmcm", "property": "orbital make-up of the electronic states", "method": {"name": "r²SCAN, with Löwdin's projections of the states", "program": "our DFT code", "known_error": "In our tests on 61 crystals, our DFT code and VASP agreed within 0.05 eV on a centre and 1 point on a share nine times in ten, but another choice of orbitals often changes a share by 10 to 60% of itself, and typically moves a centre by 0.1 eV, or by 0.3 for an early metal's d and 0.7 for a metal's p."}, "notes": ["Our DFT code projects the states on free atoms' orbitals, made orthogonal by Löwdin's method, and our own script averages over energy, so counts and shares are approximate.", "A shell's centre is the mean energy of the middle 80% of its filled states, over all its element's atoms, and its marks are the means around their 10% and 90% points. Its count includes its share of the bonds, so a formally empty shell has one too.", "Energies are from the Fermi level, and states are counted down to −12 eV, or −17 for In 5s and In 5p. A shell may have gaps between its marks, so its centre is a mean and needn't be a level. Weight in a distant band can pull a mark far out, and the centre too.", "Densities of states are of both spins, and are converged to about 5%, except beside narrow peaks and in dips. Those at the Fermi level are averaged over about 0.1 eV, so beside a steep edge they take in its tail.", "The rest of the states lies in shells that aren't named, such as most elements' outer s, or in no orbital, as between the atoms. Most metals' empty p shells aren't projected on, so their neighbours' counts and shares take in part of that weight.", "These states are calculated without spin–orbit coupling, which would split Au 5d and In 5p."], "structure": {"cell": {"a": 4.116, "b": 21.665, "c": 3.929}, "sites": [["Pd", "4c", 0, 0.1471, 0.25], ["Au", "4c", 0, 0.5527, 0.25], ["Au", "4c", 0, 0.751, 0.25], ["Au", "4c", 0, 0.9515, 0.25], ["In", "4c", 0, 0.3483, 0.25]], "relaxed_in": "r²SCAN", "starting_structure": "a calculated one from the Alexandria database"}, "values": {"filled_shells": {"Pd 4d": {"electrons_per_atom": 9.4, "centre_eV": -2.7, "lower_mark_eV": -5.0, "upper_mark_eV": -1.5}, "Au 5d": {"electrons_per_atom": 9.7, "centre_eV": -4.54, "lower_mark_eV": -6.3, "upper_mark_eV": -2.5}, "In 5s": {"electrons_per_atom": 1.2, "centre_eV": -6.24, "lower_mark_eV": -8.8, "upper_mark_eV": -0.9}, "In 5p": {"electrons_per_atom": 2.2, "centre_eV": -4.16, "lower_mark_eV": -7.3, "upper_mark_eV": -0.6}}, "states_at_the_fermi_level_per_eV_per_atom": 0.27, "mean_states_per_eV_per_atom_in_ranges_from_the_fermi_level": {"−1.5 to 0 eV": 0.38, "−0.3 to 0 eV": 0.29, "0 to 0.3 eV": 0.26, "0 to 1.5 eV": 0.27}, "shares_at_the_fermi_level_percent": {"In 5p": 25, "Au 5d": 19, "Pd 4d": 13, "In 5s": 10, "the rest": 34}, "states_at_the_fermi_level_per_eV_per_atom_of_its_element": {"Pd 4d": 0.17, "Au 5d": 0.087, "In 5s": 0.13, "In 5p": 0.34}}, "ground_state": {"method": "r²SCAN", "program": "our DFT code", "energy_above_hull_meV_per_atom": 0, "magnetic_order": "none"}, "notes_on_the_results": {"notes": ["Within 1.5 eV of the Fermi level the density of states, per eV and atom and averaged over about 0.1 eV, is highest (0.57) at the lower end of that range. Within 1.5 eV of the Fermi level it is lowest (0.25) at +0.80 eV."]}, "run_times": {"this_property": ["Our DFT code, r²SCAN single point with density of states (10 atoms, 9×9×9 k-mesh, 4,352-point k-mesh for the density of states): 54 s on 16 vCPUs (AMD EPYC)."]}}